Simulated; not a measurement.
{"material": "A free film of antipolar orthorhombic (Pbca) Hf0.5Zr0.5O2 with (100) faces, 6 layers of cations thick, at +3% biaxial strain, bare", "series": ["A free film of antipolar orthorhombic (Pbca) Hf0.5Zr0.5O2 with (100) faces, 6 layers of cations thick, bare. What changes is the strain.", "A free film of Hf0.5Zr0.5O2 with faces that come from the fluorite cube's {100}, 6 layers of cations thick, at +3% biaxial strain, bare. What changes is the phase and its face.", "A free film of a compound in the phase antipolar orthorhombic (Pbca) with (100) faces, 6 layers of cations thick, at +3% biaxial strain, bare. What changes is the compound."], "method": "Plane-wave PAW DFT in VASP 6.6.1, with static nuclei and a 600 eV cutoff, on a neutral periodic film of Zr6Hf6O24 with 14 Å of vacuum and a dipole correction. It was cut from the crystal's r²SCAN+rVV10 structure (indexed on a cell of 10.023, 5.238 and 5.063 Å at 90.0°, 90.0° and 90.0°), with a face of 5.215 × 5.396 Å at 90.0°. Hf and Zr fill alternate planes, which cross the film. Energies are on a 2×2 k-mesh that is shifted off Γ. Levels are on a 2×2 one with Γ, which can miss a band's edge, and so are HSE06's energies, as differences from r²SCAN+rVV10's. One-shot HSE06 is HSE06's energy and levels on r²SCAN+rVV10's orbitals, without self-consistency. There is no vibrational energy, substrate or electrode. The learned potential PET-MAD, with an electrostatic term of ours, relaxed 187 arrangements of a face on 1 cut between the layers of cations, with the inside held, and then 22 whole films. It also relaxed 41 starts made from the forms that like films take at another thickness or strain, in a smaller cell or in a like compound, or from its own with Hf and Zr exchanged. With steps from PET-MAD, r²SCAN+rVV10 relaxed 6 structures, and this is the lowest that keeps the phase. The others ended +0.12, -0.54, -0.58, -0.62 and -0.70 eV from it. No larger cell was searched, and no other phase unless this film or a like one fell into it. Every atom was free, with no symmetry. The other functionals' values are single points on that structure and on its crystal's. By our own marks, a film keeps its phase if at most a twentieth of its middle layers' bonds break, as few are new, and as vectors they lie within 0.35 Å of the crystal's on average. A bond that moves by over 1.2 Å counts as broken.", "known_errors": ["r²SCAN+rVV10's bare surface energies, as means over Wulff shapes, against 17 measured on oxides, nearly all by calorimetry on powders: 28% off on average (our mark is 25%), and 7 are too large in size; the changes between them are 79% off (mark 50%), and 37 of 49 go the right way. This missed our marks. The measurements disagree too: monoclinic ZrO2 has 3.45 J/m² by its heat of solution (Radha et al., 2009), and 1.93 by that of adsorbing water (Drazin and Castro, 2015).", "r²SCAN+rVV10's shifts of the outer atoms, against 18 from diffraction on TiO2, Al2O3, MgO and ZnO: 64% off on average (our mark is 40%), and 12 are too large in size; 16 of 18 have the right sign. This missed our marks.", "The crystals' ionisation energies in HSE06, one-shot or self-consistent, against 9 from photoemission on oxides and GaN: 7% off on average (our mark is 10%), and 3 are too large in size; the changes between them are 71% off (mark 50%), and 24 of 27 go the right way. This missed our marks.", "A search with twice the effort, from another seed, found a lower form, by over 0.02 J/m², in 0 of 40 bare films that keep their phase. The largest gain was 0.00 J/m², or 0% of their mean surface energy.", "The records give the forms so found, but a film with no such start may have missed as much.", "In PBEsol, Quantum ESPRESSO's energies for each area differ from VASP's by 1.1% on average, in 82 of our bare films.", "On average over the 306 of our bare Hf0.5Zr0.5O2 films that had both, one-shot HSE06 differs from self-consistent HSE06 by 0.2% in the energy for each area, +0.05 eV (+0.6%) in the ionisation energy and +0.13 eV (+2.4%) in the gap."], "doubts": ["Some of these results are doubtful; see the notes after them."], "thickness_at_the_crystal's_density_nm": 1.46, "r²SCAN+rVV10_phase": "Of the 40 bonds that its middle has as cut, it has broken 0, and it has made 0 new. As vectors they lie 0.03 Å from the crystal's. The coordination there is 6.8. So it keeps its phase. It is only metastable, as another film that was found lies 0.70 eV a cell (58 meV per cation) lower in r²SCAN+rVV10, at the same lattice. Of the 40 bonds that that one's middle has as cut, it has broken 8, and it has made 4 new. As vectors they lie 0.49 Å from the crystal's. The coordination there is 6.8. So it has left its phase, as it was cut. Of the compound's crystals that we calculated, each turned and strained to fit, the nearest to its middle is monoclinic (P2₁/c), with the atoms a root-mean-square 0.05 Å off, and the next is antipolar orthorhombic (Pbca), at 0.42 Å.", "energies": {"about": "The film's energy over that of its crystal under the same strain, for the area of its two faces, so it's their mean.", "surface_energy_J_per_m2": {"r²SCAN+rVV10": 2.028, "r²SCAN": 1.787, "PBEsol": 1.633, "LDA": 1.838, "one-shot HSE06": 1.645, "HSE06": 1.641, "spread_as_percent_of_the_main_value": 19}, "the_compound's_usual_phase": "monoclinic (P2₁/c)", "the_film's_energy_over_that_phase's_crystal_meV_per_cation": {"r²SCAN+rVV10": 692.2, "r²SCAN": 631.0, "PBEsol": 598.2, "LDA": 682.0, "one-shot HSE06": 620.1, "HSE06": 619.5}, "its_own_crystal's_part_of_that_meV_per_cation": {"r²SCAN+rVV10": 98.7, "r²SCAN": 107.8, "PBEsol": 120.0, "LDA": 144.0, "one-shot HSE06": 138.5, "HSE06": 139.0}}, "r²SCAN+rVV10_stress": {"about": "The film's stress beyond its crystal's, as the mean of its two faces. It's positive where a face would shrink, and x is along the cell's first axis.", "surface_stress_N_per_m": {"xx": -2.83, "yy": -0.47, "xy": 0.0}, "the_crystal's_own_GPa": {"xx": 11.5, "yy": 12.4, "xy": 0.0}}, "levels_eV": {"the_top's_vacuum_over_the_bottom's": {"r²SCAN+rVV10": 0.0, "r²SCAN": 0.0, "PBEsol": 0.0, "LDA": 0.0, "HSE06": 0.0}, "about_the_edges": "Against the vacuum beside each face. The film's own edges are its last filled and first empty levels, wherever in the film they lie. The crystal's edges are those of the bulk, placed by the mean potential at the middle layers' cations, so they leave out surface states and confinement.", "the_film's_own_edges": {"r²SCAN+rVV10": {"top": {"ionisation_energy": 7.42, "electron_affinity": 3.52}, "bottom": {"ionisation_energy": 7.42, "electron_affinity": 3.51}, "gap": 3.91}, "one-shot HSE06": {"top": {"ionisation_energy": 8.16, "electron_affinity": 3.03}, "bottom": {"ionisation_energy": 8.16, "electron_affinity": 3.03}, "gap": 5.13}, "HSE06": {"top": {"ionisation_energy": 8.14, "electron_affinity": 3.14}, "bottom": {"ionisation_energy": 8.14, "electron_affinity": 3.14}, "gap": 4.99}}, "the_crystal's_edges": {"r²SCAN+rVV10": {"top": {"ionisation_energy": 7.97, "electron_affinity": 3.65}, "bottom": {"ionisation_energy": 7.97, "electron_affinity": 3.65}, "gap": 4.32}, "one-shot HSE06": {"top": {"ionisation_energy": 8.7, "electron_affinity": 3.17}, "bottom": {"ionisation_energy": 8.7, "electron_affinity": 3.17}, "gap": 5.53}, "HSE06": {"top": {"ionisation_energy": 8.72, "electron_affinity": 3.29}, "bottom": {"ionisation_energy": 8.72, "electron_affinity": 3.29}, "gap": 5.43}}}, "r²SCAN+rVV10_structure": {"about": "Coordinations are Hoppe's effective ones, with their weighted bond lengths. An anion's charge is Bader's, with its hydrogens'. A face's anions are those down to 1.2 Å under its outer layer of cations.", "space_group_within_0.05_A": "P2_1", "its_cut_leaves_two_like_faces": true, "the_crystal": {"coordination": 6.8, "bond_A": 2.163, "bader_charge_e": 2.67, "anions": ["8 O on 3 cations at 2.14 Å, -1.33 e", "8 O on 4 cations at 2.21 Å, -1.34 e"]}, "layers_of_cations_from_the_top": {"coordination": [5.1, 6.8, 6.8, 6.8, 6.8, 5.1], "bond_A": [2.081, 2.161, 2.166, 2.166, 2.161, 2.081], "bader_charge_e": [2.57, 2.66, 2.67, 2.67, 2.66, 2.57]}, "spacings_between_them_A": [2.177, 2.66, 2.221, 2.659, 2.177], "their_changes_from_the_crystal's_percent": [-2.3, 0.1, -0.3, 0.1, -2.3], "each_face's_anions_and_any_foreign_ones_inside": {"top": ["2 O on 2 cations at 1.98 Å, -1.21 e", "2 O on 4 cations at 2.26 Å, -1.38 e"], "bottom": ["2 O on 2 cations at 1.98 Å, -1.21 e", "2 O on 4 cations at 2.26 Å, -1.38 e"]}, "cell_A": [[5.215, 0.0, 0.0], [0.0, 5.396, 0.0], [0.0, 0.0, 27.9]], "fractional_positions": {"O": "0.0754 0.1862 0.7496; 0.5740 0.3336 0.7493; 0.5074 0.7726 0.6861; 0.0123 0.7285 0.6861; 0.4949 0.2453 0.6626; 0.9981 0.2559 0.6625; 0.8765 0.8765 0.6021; 0.3719 0.6314 0.6015; 0.3663 0.1275 0.5731; 0.8702 0.3812 0.5722; 0.5023 0.7357 0.5087; 0.0063 0.7647 0.5087; 0.5007 0.2647 0.4912; 0.0048 0.2357 0.4912; 0.6370 0.8812 0.4277; 0.1407 0.6274 0.4269; 0.1354 0.1313 0.3985; 0.6306 0.3763 0.3979; 0.5094 0.7556 0.3375; 0.0126 0.7451 0.3374; 0.4952 0.2283 0.3139; 0.0001 0.2725 0.3139; 0.9336 0.8334 0.2507; 0.4322 0.6857 0.2504", "Zr": "0.7636 0.0776 0.7149; 0.7515 0.5501 0.6350; 0.7488 0.0419 0.5398; 0.7585 0.5419 0.4602; 0.7557 0.0500 0.3650; 0.7441 0.5774 0.2851", "Hf": "0.2647 0.4342 0.7114; 0.2499 0.9533 0.6353; 0.2474 0.4589 0.5398; 0.2597 0.9589 0.4602; 0.2574 0.4532 0.3647; 0.2429 0.9339 0.2886"}}, "notes_on_the_results": {"doubts": ["Any faces with which it leaves its phase are passed over, so its faces needn't be those that it has at other thicknesses.", "No barrier towards the lower film was calculated, so this one may only rest on a shoulder on the way there."]}, "run_times": ["a crystal's r²SCAN+rVV10 relaxation in VASP, with steps from PET-MAD, 6 runs (12 to 24 atoms): 246 to 776 s each on 16 vCPUs (AMD EPYC, Intel Xeon).", "a search of the faces with the learned potential PET-MAD, 2 runs (36 atoms): 87 to 170 s each on 16 vCPUs (AMD EPYC).", "a film's r²SCAN+rVV10 relaxation in VASP, with steps from PET-MAD, 6 runs (36 atoms): 526 to 935 s each on 16 vCPUs (AMD EPYC, Intel Xeon).", "relaxations with the learned potential PET-MAD, 6 runs (36 atoms): 50 to 88 s each on 8 vCPUs (AMD EPYC, Intel Xeon).", "a film's single points in VASP, in r²SCAN+rVV10, r²SCAN, PBEsol and the LDA, with Bader's charges by critic2 (36 atoms): 572 s on 16 vCPUs (AMD EPYC).", "a film's one-shot HSE06 single point in VASP, after one in r²SCAN+rVV10 (36 atoms): 555 s on 16 vCPUs (AMD EPYC).", "a film's HSE06 single point in VASP, after one in r²SCAN+rVV10 (36 atoms): 1,998 s on 32 vCPUs (AMD EPYC).", "a crystal's single points in VASP, in r²SCAN+rVV10, r²SCAN, PBEsol and the LDA, with Bader's charges by critic2, 2 runs (24 atoms): 262 to 463 s each on 8 vCPUs (AMD EPYC, Intel Xeon).", "a crystal's one-shot HSE06 single point in VASP, after one in r²SCAN+rVV10, 3 runs (24 atoms): 174 to 281 s each on 16 vCPUs (AMD EPYC, Intel Xeon).", "a crystal's HSE06 single point in VASP, after one in r²SCAN+rVV10, 4 runs (12 to 24 atoms): 929 to 4,930 s each on 32 vCPUs (AMD EPYC, Intel Xeon).", "a crystal's single points in VASP, in r²SCAN+rVV10, r²SCAN, PBEsol and the LDA, with Bader's charges by critic2, 2 runs (12 to 24 atoms): 322 to 505 s each on 16 vCPUs (AMD EPYC).", "a crystal's one-shot HSE06 single point in VASP, after one in r²SCAN+rVV10 (12 atoms): 210 s on 8 vCPUs (AMD EPYC)."]}